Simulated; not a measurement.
{"formula": "V2WFe", "space_group": "P4/mmm", "property": "relaxed structure and formation energy", "method": {"name": "r²SCAN", "program": "dft", "known_error": "On magnetic metals in our tests, it missed measured formation enthalpies by 0.08 eV per atom and volumes by 2% on average. Its competing phases and elements may have used any of our builds. Put on one zero, their energies agreed within 0.13 meV per atom in nine of ten, but about one magnetic run in fifty ended in another state."}, "notes": ["A learned potential took the relaxation's first steps, and DFT finished it. No distortion of lower symmetry was looked for, except any that an order of spins or orbitals brings, so the crystal may be unstable against one.", "The values with spin–orbit coupling rest on a further run, with no atom moved and the spins started along c. All the others leave it out.", "The hull is built from a list of measured and predicted phases of these elements, in the same method. Most of those were relaxed by a learned potential and then loosely by DFT, which in a few left the potential's cell as it was.", "In our tests the cohesive energies of 22 transition metals missed by 0.4 eV per atom on average, and a compound carries its elements' errors in proportion.", "The states at the Fermi level are averaged over about 0.1 eV.", "The formation energy is relative to bcc V, bcc W and ferromagnetic bcc Fe.", "r²SCAN puts the magnetic metals Cr, Fe and Co too low in energy beside many of their compounds, so one that has been made can seem unstable, most of all where that element is among its competing phases. In our tests, the formation energies of CoSb, Co₂P, Zr₂Co, HfCo₂, FeGe, FeSi and Cr₃Si lay about 0.1 to 0.2 eV per atom above measured ones, but those of Pt's alloys with Cr or Fe (CrPt₃, FePt, FePt₃ and Fe₃Pt) lay about as far below.", "r²SCAN can give a metal moments that are too large, or that the real one lacks, and can choose the wrong order."], "structure": {"cell": {"a": 3.028, "c": 5.923}, "sites": [["V", "2g", 0, 0, 0.2564], ["W", "1c", 0.5, 0.5, 0], ["Fe", "1d", 0.5, 0.5, 0.5]], "relaxed_in": "r²SCAN", "before_relaxation": {"source": "a calculated one from the Alexandria database", "space_group": "P4/mmm", "cell": {"a": 3.011, "c": 5.931}, "sites": [["V", "2g", 0, 0, 0.2598], ["W", "1c", 0.5, 0.5, 0], ["Fe", "1d", 0.5, 0.5, 0.5]]}}, "values": {"formation_energy_eV_per_atom": -0.045, "energy_above_hull_meV_per_atom": 54, "cohesive_energy_eV_per_atom": 5.54, "band_gap_eV": 0.0, "states_at_fermi_level_per_eV_per_atom": 0.64, "unenhanced_sommerfeld_coefficient_mJ_per_K2_per_mol_of_atoms": 1.5, "density_g_per_cm3": 10.44, "volume_Å3_per_atom": 13.58, "magnetic_order": "ferrimagnetic", "kind_of_order_is_decided_in_this_method": true, "net_moment_μB_per_formula_unit": 0.64, "formation_energy_with_spin_orbit_eV_per_atom": -0.039, "band_gap_with_spin_orbit_eV": 0.0, "states_at_fermi_level_with_spin_orbit_per_eV_per_atom": 0.65, "dimensions_of_bonding": 3, "is_polar": false, "nearest_neighbours_Å": {"V–Fe": 2.58, "V–W": 2.63}, "neighbours": {"V": "4 Fe at 2.58 Å, 4 W at 2.63 Å and 6 V (1 at 2.89, 4 at 3.03 and 1 at 3.04 Å)", "W": "8 V at 2.63 Å, 2 Fe at 2.96 Å and 4 W at 3.03 Å", "Fe": "8 V at 2.58 Å, 2 W at 2.96 Å and 4 Fe at 3.03 Å"}, "lowest_mixture_of_other_formulas": [{"formula": "V3Fe", "space_group": "P4/mmm", "share_of_atoms": 0.4, "formation_energy_eV_per_atom": -0.085, "structure_is_by_analogy": true}, {"formula": "VW2", "space_group": "I4/mmm", "share_of_atoms": 0.375, "formation_energy_eV_per_atom": -0.096, "structure_is_from": "OQMD"}, {"formula": "VFe2", "space_group": "I4/mmm", "share_of_atoms": 0.225, "formation_energy_eV_per_atom": -0.127, "structure_is_by_analogy": true}], "energy_above_that_mixture_meV_per_atom": 54}, "notes_on_the_results": {"notes": ["Another structure of this formula, one built by analogy with a form of V₂CrFe, in space group Fm-3m, lies 9 meV per atom above the crystal."]}, "run_times": {"relaxation_and_ground_state": ["The learned potential PET-OMat, first guess at the structure, which DFT may not use (4 atoms): 8 s on 4 vCPUs (AMD EPYC).", "r²SCAN single point, 3 runs (4 atoms, spin-polarised): from 12 s (192 k-points) to 14 s (486 k-points, light settings) on 4 vCPUs (AMD EPYC), summing to 39 s.", "r²SCAN relaxation (4 atoms, 810 k-points, spin-polarised, 6 steps): 17 s on 4 vCPUs (AMD EPYC).", "r²SCAN relaxation, 4 runs (spin-polarised, 5 steps): from 11 s (8 atoms, 324 k-points) to 19 s (4 atoms, 3,872 k-points) on 16 vCPUs (AMD EPYC), summing to 55 s.", "r²SCAN single point, 21 runs (light settings): from 6 s (4 atoms, 576 k-points, spin-polarised) to 27 s (8 atoms, 288 k-points, spin-polarised) on 4 vCPUs (AMD EPYC), summing to 4.6 min.", "r²SCAN single point, 3 runs (spin-polarised): from 11 s (16 atoms, 180 k-points, light settings) to 23 s (8 atoms, 1,936 k-points) on 16 vCPUs (AMD EPYC), summing to 55 s.", "r²SCAN single point with band energies (4 atoms, 3,872 k-points, bands at 342 k-points, spin-polarised): 11 s on 16 vCPUs (AMD EPYC).", "r²SCAN single point with density of states (4 atoms, 2,744 k-points, spin-polarised): 24 s on 4 vCPUs (AMD EPYC).", "r²SCAN+SOC single point with density of states (4 atoms, 2,744 k-points): 21 s on 16 vCPUs (AMD EPYC).", "Together these used 62 vCPU-minutes."]}}